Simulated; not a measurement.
{"formula": "MgCdS2", "space_group": "I-42d", "property": "band gap", "method": {"name": "HSE06, without phonons or spin–orbit coupling, but for the values that name the coupling", "program": "dft", "known_error": "In our tests on 150 semiconductors to which it gave 1 to 4 eV, HSE06 missed the measured gap by 0.3 eV on average, and was up to about 1 eV too narrow in ionic ones."}, "values": {"band_gap_eV": 3.23, "gap_type": "direct", "valence_top_at": "Γ", "conduction_bottom_at": "Γ", "least_direct_gap_eV": 3.23, "band_gap_with_spin_orbit_eV": 3.22}, "structure": {"cell": {"a": 5.763, "c": 11.54}, "sites": [["Mg", "4a", 0, 0, 0], ["Cd", "4b", 0, 0, 0.5], ["S", "8d", 0.2351, 0.25, 0.125]], "relaxed_in": "r²SCAN", "starting_structure": "a calculated one from the Alexandria database"}, "ground_state": {"method": "r²SCAN", "program": "dft", "energy_above_hull_meV_per_atom": 16, "band_gap_eV": 2.71, "magnetic_order": "none"}, "notes_on_the_results": {"notes": ["The gap with spin–orbit coupling is HSE06's, less the 0.01 eV that the coupling takes from the gap in r²SCAN on this structure."]}, "run_times": {"this_property": ["HSE06 single point with band energies (8 atoms, 75 k-points, bands at 3 k-points): 38 s on 16 vCPUs (AMD EPYC).", "r²SCAN+SOC single point with band energies (8 atoms, 75 k-points, with a search for the band edges over many further k-points): 18 s on 16 vCPUs (AMD EPYC).", "Together these used 15 vCPU-minutes.", "Of these, the runs added for a study of the band edges with spin–orbit coupling (methods run: r²SCAN+SOC) used 4.8 vCPU-minutes.", "A calculation may also rest on runs that weren't added for it."]}}